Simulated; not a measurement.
{"formula": "Ag2Au8In", "space_group": "C2/m", "property": "electric field gradients and quadrupole couplings", "method": {"name": "r²SCAN", "program": "dft", "known_error": "These runs use's own PAW data, which differ from the ground state's."}, "notes": ["The gradients are for atoms at rest. Vzz is the tensor's principal value of largest size. A coupling is the size of eQVzz/h, for the isotope's tabulated quadrupole moment Q (Stone, IAEA, INDC(NDS)-0833, 2021). A site's number counts its element's sites in the structure's order.", "Spin–orbit coupling is left out, which can move the gradients at and beside Au and In. In our tests it moved some heavy elements' by next to nothing, and Bi's in Bi₂Se₃ by over half."], "caution": "Some of these results are doubtful; see the notes after them.", "values": {"sites": {"Ag": {"Vzz_1e21_V_per_m2": 3.97, "asymmetry": 0.3}, "Au1": {"Vzz_1e21_V_per_m2": 15.0, "asymmetry": 0.52, "Vzz_axis": "at 90° to its shortest bond (to Au)", "isotope": "197Au", "quadrupole_coupling_size_MHz": 198, "highest_NQR_line_MHz": 103}, "Au2": {"Vzz_1e21_V_per_m2": 7.08, "asymmetry": 0.8, "Vzz_axis": "along its bonds to Ag and In", "isotope": "197Au", "quadrupole_coupling_size_MHz": 93.7, "highest_NQR_line_MHz": 51.6}, "Au3": {"Vzz_1e21_V_per_m2": 8.69, "asymmetry": 0.44, "Vzz_axis": "at 68° to its shortest bond (to Au)", "isotope": "197Au", "quadrupole_coupling_size_MHz": 115, "highest_NQR_line_MHz": 59.3}, "In": {"Vzz_1e21_V_per_m2": 9.83, "asymmetry": 0.43, "isotope": "115In", "quadrupole_coupling_size_MHz": 184, "highest_NQR_line_MHz": 30.1}}}, "structure": {"cell": {"a": 14.149, "b": 5.731, "c": 5.084, "beta": 93.29}, "sites": [["Ag", "4i", 0.3407, 0, 0.1822], ["Au", "4g", 0, 0.2564, 0], ["Au", "4i", 0.1682, 0, 0.8307], ["Au", "8j", 0.1657, 0.2527, 0.3289], ["In", "2c", 0, 0, 0.5]], "relaxed_in": "r²SCAN", "starting_structure": "a calculated one from the Alexandria database"}, "ground_state": {"method": "r²SCAN", "program": "dft", "energy_above_hull_meV_per_atom": 32, "magnetic_order": "none"}, "notes_on_the_results": {"notes": ["By Löwdin's projections in the DFT code, Au1's d orbitals hold 9.74 electrons, and dxy + dx²−y² − (dxz + dyz)/2 − dz² is +0.01, with z along the axis of Vzz; Au2's d orbitals hold 9.77 electrons, and dxy + dx²−y² − (dxz + dyz)/2 − dz² is +0.02, with z along the axis of Vzz; Au3's d orbitals hold 9.75 electrons, and dxy + dx²−y² − (dxz + dyz)/2 − dz² is −0.01, with z along the axis of Vzz. These counts move charge from anions to cations, so they compare only between sites with like neighbours, and to about 0.03 electron. A positive imbalance makes Vzz more positive, but uneven p orbitals, which aren't counted, often outweigh it.", "The gradient at Au1, Au2 and Au3 is less sure than the known error says. Those of linear gold(I) were 11 to 38% too small, and those of square-planar gold(III) up to 1.9 mm/s off, most of all where the measured one is near zero.", "At Ag and In, a coarser mesh of k-points may change the gradient by up to a quarter, or by 0.04 × 10²¹ V/m² where it is small."]}, "run_times": {"this_property": ["r²SCAN single point with electric field gradients (11 atoms, 1,008 k-points): 46 s on 16 vCPUs (Intel Xeon).", "r²SCAN single point with electric field gradients on a coarser k-mesh as a check (11 atoms, 448 k-points): 2.7 min on 4 vCPUs (Intel Xeon).", "r²SCAN single point (11 atoms, 448 k-points): 22 s on 16 vCPUs (AMD EPYC).", "Together these used 29 vCPU-minutes."]}}